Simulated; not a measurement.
{"formula": "Ca4Au3As", "space_group": "I4/mmm", "property": "plasma frequency and Fermi velocity", "method": {"name": "r²SCAN", "program": "The DFT code and BoltzTraP2 26.3.1", "known_error": "In our tests on 28 metals, its plasma frequencies missed the measured ones by 13% in the median and were mostly too high, most of all in the magnets Fe and FeSn, at 1.7 and 2.6 times the measured."}, "notes": ["BoltzTraP2 interpolated the bands from 264 irreducible k-points. The sums over the Fermi surface are at 300 K, without spin–orbit coupling. The plasma frequency is Drude's, unscreened. All electrons are taken to have one mean free path λ, which isn't calculated. Correlations that make electrons heavier are left out."], "values": {"plasma_frequency_eV": 4.36, "rms_fermi_velocity_1e5_m_per_s": 6.16, "resistivity_times_mean_free_path_1e-16_ohm_m2": 17.6, "lowest_plasma_frequency_eV": 4.3, "highest_plasma_frequency_eV": 4.47, "resistivity_times_mean_free_path_along_best_axis_1e-16_ohm_m2": 15.9, "resistivity_times_mean_free_path_along_worst_axis_1e-16_ohm_m2": 18.6}, "structure": {"cell": {"a": 5.118, "c": 14.335}, "sites": [["Ca", "8g", 0, 0.5, 0.1242], ["Au", "2a", 0, 0, 0], ["Au", "4e", 0, 0, 0.2434], ["As", "2b", 0, 0, 0.5]], "relaxed_in": "r²SCAN", "starting_structure": "a calculated one from the Alexandria database"}, "ground_state": {"method": "r²SCAN", "program": "dft", "energy_above_hull_meV_per_atom": 60, "magnetic_order": "none"}, "notes_on_the_results": {"notes": ["The plasma frequency is 4.30 eV in the ab plane and 4.47 along c, with a root mean square of 4.36. On their own k-mesh, these sums have 0.45 states per eV and atom at the Fermi level.", "The resistivity times λ is 18.6 × 10⁻¹⁶ Ω m² in the ab plane and 15.9 along c, with a harmonic mean of 17.6."]}, "run_times": {"this_property": ["r²SCAN single point with band energies, 2 runs (8 atoms, 243 k-points): 14 s (bands at 46 k-points) and 16 s (bands at 108 k-points) on 4 vCPUs (AMD EPYC).", "r²SCAN single point with band energies, 3 runs (8 atoms, 243 k-points): from 11 s (bands at 264 k-points) to 18 s (bands at 320 k-points) on 16 vCPUs (AMD EPYC), summing to 44 s.", "BoltzTraP2, band interpolation and Boltzmann transport, 3 runs (8 atoms, 3 bands): from 6 s (46 irreducible k-points) to 6 s (264 irreducible k-points) on 4 vCPUs (AMD EPYC), summing to 18 s.", "Together these used 15 vCPU-minutes."]}}